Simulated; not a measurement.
{"formula": "Ba4Si23", "space_group": "Pm-3n", "property": "surface energy and work function", "of": {"face": "(1 0 0)", "terminations": ["Ba3Si6, with 2 Si at 1.25 Å beneath it as cut", "2 Si, with 4 Si at 0.66 Å beneath it as cut"]}, "method": {"name": "r²SCAN on a slab", "program": "dft", "known_error": "In our r²SCAN tests, work functions were 0.2 eV too low on average and up to 0.7 (37 faces of 16 crystals), and five elements' mean surface energies within 21% of measurement; compounds' are untested."}, "notes": ["The surface stress is rough: in our test on one face of a metal, it went from 0.8 to 1.9 N/m with the mesh and the thickness.", "The cut breaks 31.7 Ba–Si (3.32 to 3.97 Å) and 7.5 Si–Si (2.39 to 2.51 Å) bonds per nm², for the two new faces together.", "The slab's two sides differ, so its energy and stress are their means, and any pair of numbers is in the order of the terminations.", "The slab is bare and stoichiometric. A learned potential (PET-OMat) chose its cut and starting positions, from which r²SCAN relaxed it, with its middle held. A reconstruction may have been missed, and no other thickness was tried.", "The remaining notes are on the crystal's structure and ground state.", "The measured crystal that matches it was made under high pressure, and may be only metastable at normal pressure."], "values": {"mean_surface_energy_J_per_m2": 0.56, "work_function_eV": [2.89, 4.14], "mean_tensile_surface_stress_averaged_over_directions_N_per_m": 0.9, "outer_atoms_move_out_from_slab_middle_A": [{"Ba": {"least": 0.02, "greatest": 0.42}, "Si": 0.02}, {"Si": -0.53}]}, "structure": {"cell": {"a": 10.354}, "sites": [["Ba", "2a", 0, 0, 0], ["Ba", "6c", 0.25, 0, 0.5], ["Si", "6d", 0.25, 0.5, 0], ["Si", "16i", 0.1854, 0.1854, 0.1854], ["Si", "24k", 0, 0.1211, 0.3065]], "relaxed_in": "r²SCAN", "starting_structure": "a measured one from the Crystallography Open Database", "slab": {"atoms": 54, "thickness_A": 10.4, "surface_cell": {"a": 10.35, "b": 10.35, "gamma": 90.0}}}, "ground_state": {"method": "r²SCAN", "program": "dft", "energy_above_hull_meV_per_atom": 71, "magnetic_order": "none"}, "run_times": {"this_property": ["The learned potential PET-OMat, first guess at the structure, which DFT may not use (54 atoms): 10 s on 4 vCPUs (AMD EPYC).", "The learned potential PET-OMat, screening and relaxations of candidate slabs, 4 runs: from 2.1 min (at most 112 atoms, 1 face) to 4.6 min (at most 200 atoms, 3 faces) on 16 vCPUs (AMD EPYC), summing to 11 min.", "r²SCAN relaxation in a fixed cell, 6 runs (cell with vacuum): from 61 s (54 atoms, 16 k-points, 7 steps) to 9.3 min (162 atoms, 9 k-points, 10 steps) on 16 vCPUs (AMD EPYC), summing to 22 min.", "r²SCAN single point, 9 runs: from 41 s (54 atoms, 252 k-points) to 7.2 min (162 atoms, 16 k-points, cell with vacuum) on 16 vCPUs, summing to 22 min.", "Together these used 15 vCPU-hours.", "These runs were for 6 cuts of its faces together."]}}